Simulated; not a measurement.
{"material": "amorphous HfTiO₄ on GaP", "family": "amorphous insulators on silicon, germanium and other cubic channels", "design": {"channel": "GaP", "host": "Ti", "guest": "Hf", "share": 0.5, "nitrogen": 0}, "what": "one cell of amorphous HfTiO₄", "formula": "Hf17Ti17O68", "method": "Quenched from the melt with the learned potential PET-MAD, which also gave the vibrations, and relaxed with its cell in r²SCAN (our DFT code). The gap with vibrations is from one snapshot, so its difference from the gap at rest is noisy. A gap is at Γ. It passes over one filled level for every 20 anions, and up to as many empty ones that are spread over fewer than ten atoms. The optical permittivity is from r²SCAN in VASP.", "check_against_measurements": {"summary": "This method failed its check, against internal photoemission from one group on 12 channels and photoemission from seven groups on silicon. Between channels, a change in the insulator's conduction edge over the channel's valence edge was 0.68 eV off (root mean square), where 0.5 was allowed and predicting no change gives 0.70. A change of insulator was 0.69 eV off for electrons, against 0.64, and 0.87 for holes, against 0.92. Without silica, both were about twice as far off as predicting no change. Against internal photoemission, the conduction edges of insulators other than silica lay 0.5 eV too low on silicon, on average, and 0.5 eV too high on germanium. Barriers for holes were 0.7 eV too high on average, and Al₂O₃'s and HfO₂'s on silicon 0.9 to 2.3 eV too high. Nine of the alloy channels weren't compared, SiGe among them. The channel's gap, which the barrier for electrons subtracts, is unchecked, as are the density, the permittivity and the bonds.", "properties": {}}, "caveats": ["By our own rule, a cell is partly crystallised if its cations' strongest Bragg peak is over half a perfect crystal's. Glassy ones have 0.15 to 0.4 of it, and some lie between.", "The hybrid's gaps of these glasses can miss those of real films by about 2 eV either way. Silica's is 9.9 eV against a measured 8.9 (Afanas'ev and Stesmans, 2000)."], "quench_ps": 13.8, "partly_crystallised": false, "density_g_cm3": 6.191, "optical_permittivity_zz": 4.449, "gap_ev": {"r2scan": 3.359, "hse06": 4.58, "dielectric_dependent_pbe0": 5.103, "dielectric_dependent_pbe0_with_vibrations": 5.148}, "cations": {"Hf": {"anions_around": 6.176, "median_bond_angstrom": 2.107}, "Ti": {"anions_around": 5.412, "median_bond_angstrom": 1.926}}, "largest_force_left_ev_angstrom": 0.03, "structure_from_learned_potential": {"lattice_angstrom": [[11.009, 0.0, 0.0], [0.0, 11.009, 0.0], [0.0, 0.0, 11.009]], "sites_fractional": [["Hf", 0.5815, 0.2883, 0.0076], ["O", 0.2344, 0.3709, 0.4934], ["Ti", 0.8413, 0.3902, 0.5149], ["O", 0.7263, 0.3976, 0.7716], ["Ti", 0.5938, 0.0784, 0.7677], ["O", 0.6673, 0.4134, 0.5232], ["O", 0.5887, 0.539, 0.2535], ["Ti", 0.9757, 0.1788, 0.3929], ["O", 0.9929, 0.793, 0.4991], ["O", 0.6631, 0.7379, 0.5553], ["O", 0.0051, 0.3404, 0.4452], ["Hf", 0.5829, 0.3363, 0.6754], ["O", 0.2599, 0.381, 0.257], ["O", 0.4188, 0.3954, 0.7012], ["O", 0.7873, 0.7911, 0.3686], ["Ti", 0.6284, 0.8507, 0.4365], ["Ti", 0.8457, 0.0801, 0.9003], ["Ti", 0.9522, 0.5156, 0.304], ["Hf", 0.9364, 0.7847, 0.8439], ["Hf", 0.4654, 0.6252, 0.9031], ["O", 0.0852, 0.7345, 0.7608], ["O", 0.1541, 0.8029, 0.3022], ["O", 0.2233, 0.9245, 0.4811], ["O", 0.6106, 0.1665, 0.6171], ["O", 0.8137, 0.2238, 0.4816], ["O", 0.6201, 0.617, 0.7921], ["O", 0.1513, 0.5146, 0.6734], ["O", 0.8864, 0.5996, 0.8739], ["O", 0.9991, 0.7541, 0.0282], ["Hf", 0.8683, 0.828, 0.1818], ["O", 0.1004, 0.5553, 0.3628], ["Ti", 0.1486, 0.1977, 0.8858], ["Ti", 0.6731, 0.7792, 0.7371], ["Hf", 0.1907, 0.7675, 0.1092], ["O", 0.0942, 0.4306, 0.9421], ["O", 0.129, 0.1407, 0.3579], ["O", 0.9235, 0.1794, 0.2311], ["Hf", 0.2226, 0.4015, 0.072], ["Hf", 0.8308, 0.3146, 0.1424], ["O", 0.9792, 0.9459, 0.2688], ["Hf", 0.6144, 0.3897, 0.3403], ["O", 0.3486, 0.7676, 0.1936], ["O", 0.9294, 0.9625, 0.8191], ["Hf", 0.9829, 0.5537, 0.0289], ["O", 0.2164, 0.0543, 0.8673], ["O", 0.8367, 0.7483, 0.6855], ["O", 0.9918, 0.1644, 0.9589], ["O", 0.1846, 0.9597, 0.0966], ["Ti", 0.7351, 0.5133, 0.8788], ["Ti", 0.8438, 0.7173, 0.5118], ["O", 0.3382, 0.6156, 0.7649], ["O", 0.9077, 0.639, 0.2042], ["O", 0.8109, 0.4039, 0.3168], ["O", 0.2839, 0.8549, 0.6989], ["O", 0.6735, 0.9427, 0.6829], ["Ti", 0.249, 0.496, 0.3798], ["O", 0.3505, 0.086, 0.2646], ["O", 0.4651, 0.3103, 0.3891], ["O", 0.4386, 0.0221, 0.742], ["Ti", 0.0917, 0.3783, 0.605], ["Hf", 0.3372, 0.9127, 0.8683], ["O", 0.3353, 0.1317, 0.5389], ["O", 0.5077, 0.8116, 0.8434], ["O", 0.5806, 0.4658, 0.9606], ["O", 0.5289, 0.7866, 0.3176], ["O", 0.6999, 0.8618, 0.1493], ["O", 0.454, 0.8882, 0.4983], ["O", 0.3738, 0.5993, 0.3346], ["Ti", 0.3319, 0.0937, 0.1075], ["O", 0.9969, 0.4156, 0.1706], ["Hf", 0.3234, 0.7865, 0.3839], ["Hf", 0.3077, 0.2211, 0.3869], ["O", 0.1587, 0.5838, 0.1089], ["Hf", 0.6024, 0.8775, 0.0023], ["O", 0.7419, 0.8008, 0.893], ["Hf", 0.0371, 0.0674, 0.1247], ["O", 0.6876, 0.9989, 0.4421], ["O", 0.2574, 0.6739, 0.5138], ["O", 0.2921, 0.7612, 0.9554], ["Ti", 0.0686, 0.9084, 0.4148], ["O", 0.8144, 0.4609, 0.031], ["O", 0.6662, 0.0269, 0.9171], ["Ti", 0.4923, 0.6653, 0.2172], ["O", 0.6505, 0.2977, 0.1871], ["O", 0.7579, 0.2206, 0.0024], ["O", 0.2814, 0.2939, 0.9142], ["O", 0.4359, 0.9775, 0.0191], ["O", 0.1807, 0.1978, 0.0852], ["O", 0.4306, 0.2254, 0.0805], ["O", 0.9286, 0.3949, 0.6488], ["Hf", 0.7836, 0.0726, 0.578], ["O", 0.5546, 0.2312, 0.8349], ["O", 0.3434, 0.499, 0.9692], ["Hf", 0.2742, 0.4349, 0.7949], ["O", 0.5342, 0.7012, 0.0553], ["O", 0.8761, 0.5615, 0.4677], ["O", 0.9551, 0.0399, 0.4973], ["Ti", 0.3529, 0.9792, 0.59], ["O", 0.1472, 0.2812, 0.7275], ["O", 0.8955, 0.9745, 0.0567], ["Ti", 0.2191, 0.6937, 0.6754], ["O", 0.7936, 0.14, 0.7538]]}, "structure_after_r2scan": {"lattice_angstrom": [[10.885, 0.058, 0.426], [0.058, 11.146, -0.044], [0.426, -0.044, 10.929]], "sites_fractional": [["Hf", 0.5874, 0.288, 0.0145], ["O", 0.2399, 0.3882, 0.4802], ["Ti", 0.841, 0.4025, 0.5177], ["O", 0.7317, 0.3887, 0.7745], ["Ti", 0.5896, 0.0718, 0.7735], ["O", 0.6639, 0.4118, 0.527], ["O", 0.6099, 0.5637, 0.2672], ["Ti", 0.982, 0.1935, 0.3885], ["O", 0.9895, 0.7898, 0.497], ["O", 0.6523, 0.7289, 0.5658], ["O", 0.0054, 0.3637, 0.4333], ["Hf", 0.584, 0.3306, 0.6857], ["O", 0.2646, 0.3903, 0.2391], ["O", 0.4134, 0.3753, 0.7074], ["O", 0.7854, 0.8027, 0.3765], ["Ti", 0.6107, 0.8744, 0.4784], ["Ti", 0.8346, 0.0688, 0.9035], ["Ti", 0.9655, 0.5125, 0.3017], ["Hf", 0.9266, 0.7778, 0.8354], ["Hf", 0.4539, 0.6045, 0.9145], ["O", 0.0929, 0.7334, 0.7667], ["O", 0.1768, 0.8148, 0.3133], ["O", 0.2072, 0.934, 0.5049], ["O", 0.6107, 0.1653, 0.6216], ["O", 0.8323, 0.2329, 0.5014], ["O", 0.6196, 0.6061, 0.798], ["O", 0.1588, 0.5181, 0.6722], ["O", 0.8878, 0.5922, 0.8668], ["O", 0.9508, 0.7538, 0.023], ["Hf", 0.8531, 0.8202, 0.1842], ["O", 0.1073, 0.5659, 0.3598], ["Ti", 0.1337, 0.1738, 0.8297], ["Ti", 0.6574, 0.7666, 0.7382], ["Hf", 0.2209, 0.7731, 0.1294], ["O", 0.105, 0.4461, 0.9357], ["O", 0.1401, 0.1704, 0.3845], ["O", 0.9415, 0.1762, 0.2257], ["Hf", 0.2059, 0.3642, 0.0707], ["Hf", 0.841, 0.3113, 0.138], ["O", 0.9945, 0.9243, 0.2494], ["Hf", 0.6227, 0.4091, 0.3416], ["O", 0.3853, 0.8141, 0.2014], ["O", 0.9363, 0.9543, 0.8321], ["Hf", 0.9843, 0.5652, 0.0271], ["O", 0.2061, 0.0333, 0.7843], ["O", 0.8316, 0.7474, 0.6813], ["O", 0.0034, 0.1497, 0.9483], ["O", 0.1835, 0.9365, 0.0437], ["Ti", 0.7407, 0.5066, 0.88], ["Ti", 0.8317, 0.7185, 0.5074], ["O", 0.3398, 0.5987, 0.7729], ["O", 0.9039, 0.6318, 0.2116], ["O", 0.8186, 0.3949, 0.3126], ["O", 0.3078, 0.8335, 0.7101], ["O", 0.6619, 0.9363, 0.6592], ["Ti", 0.2615, 0.5069, 0.3565], ["O", 0.3635, 0.0915, 0.276], ["O", 0.465, 0.3343, 0.3806], ["O", 0.4348, 0.022, 0.7578], ["Ti", 0.0921, 0.3986, 0.5902], ["Hf", 0.3264, 0.9059, 0.8784], ["O", 0.3323, 0.1448, 0.5558], ["O", 0.509, 0.8116, 0.8434], ["O", 0.5829, 0.4582, 0.9711], ["O", 0.531, 0.7845, 0.3652], ["O", 0.6729, 0.8224, 0.1571], ["O", 0.4417, 0.9194, 0.5188], ["O", 0.3727, 0.6188, 0.296], ["Ti", 0.3407, 0.1004, 0.1186], ["O", 0.016, 0.4109, 0.1583], ["Hf", 0.3378, 0.808, 0.3992], ["Hf", 0.3194, 0.2288, 0.4004], ["O", 0.1436, 0.6178, 0.1066], ["Hf", 0.5911, 0.8655, 0.0034], ["O", 0.7322, 0.7981, 0.8899], ["Hf", 0.0315, 0.0458, 0.1089], ["O", 0.6847, 0.0098, 0.431], ["O", 0.2797, 0.6787, 0.5134], ["O", 0.3188, 0.745, 0.9659], ["Ti", 0.0638, 0.9061, 0.4183], ["O", 0.823, 0.4556, 0.0321], ["O", 0.6603, 0.0193, 0.9209], ["Ti", 0.5248, 0.6936, 0.2221], ["O", 0.6541, 0.3079, 0.1874], ["O", 0.7669, 0.2153, 0.0019], ["O", 0.2457, 0.2605, 0.9009], ["O", 0.4296, 0.9833, 0.0145], ["O", 0.1825, 0.173, 0.1151], ["O", 0.4204, 0.2372, 0.0796], ["O", 0.9292, 0.4322, 0.6426], ["Hf", 0.7788, 0.0732, 0.567], ["O", 0.559, 0.2254, 0.8444], ["O", 0.3382, 0.4654, 0.9686], ["Hf", 0.2587, 0.4288, 0.7989], ["O", 0.5352, 0.6866, 0.0499], ["O", 0.8644, 0.5655, 0.4535], ["O", 0.9513, 0.0402, 0.4732], ["Ti", 0.3185, 0.9976, 0.6184], ["O", 0.1289, 0.2846, 0.7027], ["O", 0.8665, 0.9797, 0.0704], ["Ti", 0.2344, 0.6877, 0.6803], ["O", 0.7938, 0.1157, 0.7499]]}, "run_times": ["r²SCAN and HSE06 on the channel's crystal in our DFT code (8 atoms): 15 s on 16 vCPUs (AMD EPYC).", "melt, quench and vibrations of the glass with PET-MAD, 6 runs (102 atoms): 2,140 to 2,190 s each on 4 vCPUs (AMD EPYC).", "r²SCAN relaxation of the glass in our DFT code, 6 runs (102 atoms): 198 to 529 s each on 16 vCPUs (AMD EPYC, Intel Xeon).", "levels of the glass in our DFT code, once with HSE06 and twice with dielectric-dependent PBE0, 6 runs (102 atoms): 435 to 1,007 s each on 16 vCPUs (AMD EPYC, Intel Xeon).", "melt and quench of the insulator on the channel with PET-MAD, 10 runs (220 atoms): 542 to 1,390 s each on 16 vCPUs (AMD EPYC, Intel Xeon).", "r²SCAN relaxation of the stack in our DFT code, 10 runs (220 atoms): 219 to 603 s each on 16 vCPUs (AMD EPYC, Intel Xeon)."]}